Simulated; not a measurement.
{"formula": "Ba5Sm8Mn4O21", "space_group": "I4/m", "property": "altermagnetism and spin splitting", "method": {"name": "r²SCAN+U (U = 1.7 eV on Mn)", "program": "our DFT code", "known_error": "Its classing of a given order agreed with a second analysis for all 137 antiferromagnets in our tests, so it is as sure as the calculated order and structure."}, "notes": ["These values belong to the calculated collinear order, which may well not be the real one, and another order would have others.", "The class leaves out the moments of the 4f electrons that are held in the core, and so holds only while those have no order of their own.", "The remaining notes are on the crystal's structure and ground state.", "Sm is calculated as trivalent, with its 4f electrons held in the core, so their moment and levels are left out. Its PAW file is pslibrary's, regenerated with an added f projector that was set by agreement with VASP.", "Sm's empty 4f level may really lie below the conduction band, and narrow the gap.", "In our tests on oxides of divalent Mn or Ni, the gap in r²SCAN with a U was mostly too narrow, by up to 1.8 eV.", "r²SCAN+U can choose the wrong magnetic order, or give one to a crystal that really has none."], "structure": {"cell": {"a": 14.111, "c": 5.843}, "sites": [["Ba", "2a", 0, 0, 0], ["Ba", "8h", 0.1371, 0.4676, 0], ["Sm", "8h", 0.1687, 0.7529, 0], ["Sm", "8h", 0.3569, 0.5886, 0], ["Mn", "8h", 0.0402, 0.2514, 0], ["O", "2b", 0, 0, 0.5], ["O", "8h", 0.0341, 0.6245, 0], ["O", "16i", 0.047, 0.8213, 0.2487], ["O", "16i", 0.1477, 0.2594, 0.247]], "relaxed_in": "r²SCAN+U (U = 1.7 eV on Mn)", "starting_structure": "a measured one from the Crystallography Open Database"}, "values": {"is_altermagnet_without_4f_moments": false, "largest_spin_moment_within_a_sphere_without_4f_moments_μB": 3.98, "best_other_order_less_best_altermagnet_meV_per_magnetic_atom": -0.6}, "ground_state": {"method": "r²SCAN+U", "program": "our DFT code", "energy_above_hull_meV_per_atom": 0, "magnetic_order_without_4f_moments": "antiferromagnetic"}, "notes_on_the_results": {"notes": ["In the calculated order, spins are opposed in all of the Mn–Mn pairs at 5.08 Å and in half at 5.81 Å. The real crystal's pattern can be another.", "It isn't an altermagnet, since a translation takes one spin's atoms to the other's, which makes the two spins' bands the same at every k-point. Of the orders that were searched, the best altermagnet lies 0.6 meV per Mn higher. That compares the best order of each sort on the structure and k-points of the search's rougher runs, and so leaves out what each gains by relaxing."]}}